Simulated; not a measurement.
{"formula": "Ni3Pt2", "space_group": "R-3m", "property": "orbital make-up of the electronic states", "method": {"name": "r²SCAN, with Löwdin's projections of the states", "program": "our DFT code", "known_error": "In our tests on 61 crystals, our DFT code and VASP agreed within 0.05 eV on a centre and 1 point on a share nine times in ten, but another choice of orbitals often changes a share by 10 to 60% of itself, and typically moves a centre by 0.1 eV, or by 0.3 for an early metal's d and 0.7 for a metal's p."}, "notes": ["Our DFT code projects the states on free atoms' orbitals, made orthogonal by Löwdin's method, and our own script averages over energy, so counts and shares are approximate.", "A shell's centre is the mean energy of the middle 80% of its filled states, over all its element's atoms, and its marks are the means around their 10% and 90% points. Its count includes its share of the bonds, so a formally empty shell has one too.", "Energies are from the Fermi level, and states are counted down to −12 eV. A shell may have gaps between its marks, so its centre is a mean and needn't be a level. Weight in a distant band can pull a mark far out, and the centre too.", "Densities of states are of both spins, and are converged to about 5%, except beside narrow peaks and in dips. Those at the Fermi level are averaged over about 0.1 eV, so beside a steep edge they take in its tail.", "The rest of the states lies in shells that aren't named, such as most elements' outer s, or in no orbital, as between the atoms. Most metals' empty p shells aren't projected on, so their neighbours' counts and shares take in part of that weight.", "These states are calculated without spin–orbit coupling, which would split Pt 5d.", "The remaining notes are on the crystal's structure and ground state.", "r²SCAN can give a metal moments that are too large, or that the real one lacks, and can choose the wrong order."], "caution": "The crystal's structure or ground state is in some doubt; see the notes after the results.", "structure": {"cell": {"a": 2.67, "c": 31.325}, "sites": [["Ni", "3a", 0, 0, 0], ["Ni", "6c", 0, 0, 0.1967], ["Pt", "6c", 0, 0, 0.4012]], "relaxed_in": "r²SCAN", "starting_structure": "a calculated one from the Alexandria database"}, "values": {"filled_shells": {"Ni 3d": {"electrons_per_atom": 8.7, "centre_eV": -2.16, "lower_mark_eV": -4.1, "upper_mark_eV": -0.8}, "Pt 5d": {"electrons_per_atom": 9.0, "centre_eV": -4.0, "lower_mark_eV": -6.5, "upper_mark_eV": -1.1}}, "states_at_the_fermi_level_per_eV_per_atom": 0.7, "mean_states_per_eV_per_atom_in_ranges_from_the_fermi_level": {"−1.5 to 0 eV": 1.61, "−0.3 to 0 eV": 0.85, "0 to 0.3 eV": 0.96, "0 to 1.5 eV": 0.65}, "shares_at_the_fermi_level_percent": {"Ni 3d": 71, "Pt 5d": 22, "the rest": 8}, "states_at_the_fermi_level_per_eV_per_atom_of_its_element": {"Ni 3d": 0.82, "Pt 5d": 0.38}}, "ground_state": {"method": "r²SCAN", "program": "our DFT code", "energy_above_hull_meV_per_atom": 64, "magnetic_order": "ferromagnetic"}, "notes_on_the_results": {"notes": ["Within 1.5 eV of the Fermi level the density of states, per eV and atom and averaged over about 0.1 eV, is highest (2.95) at −1.25 eV. Within 1.5 eV of the Fermi level it is lowest (0.30) at the upper end of that range.", "The remaining notes are on the crystal's structure and ground state.", "Another structure of this formula, one from Alexandria in space group P-1, lies 26 meV per atom below the crystal.", "Spin–orbit coupling takes the ground state's density of states at the Fermi level from 0.70 to 1.01 per eV per atom. So large a change may come from a sharp peak, and is then unreliable."]}, "run_times": {"this_property": ["Our DFT code, r²SCAN single point with density of states (5 atoms, 15×15×15 k-mesh, 28×28×28 k-mesh for the density of states, spin-polarised): 2.1 min on 16 vCPUs (AMD EPYC)."]}}